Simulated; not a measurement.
{"formula": "Na2Sr2TeO6", "space_group": "C2/m", "property": "Bader charges", "method": {"name": "r²SCAN, with Bader's analysis of the density", "program": "our DFT code", "known_error": "In our tests on over 100 crystals, our DFT code's and VASP's mean charges of an element differed by 0.01 e in the median, and by about 0.3 e at most, in perchlorates, where our DFT code's match a calculation with all the electrons."}, "notes": ["A Bader charge is not an oxidation state: in a salt it's usually smaller, and in an alloy it also counts how the atoms share the space.", "Our own script averages the atoms' charges, and gives any maximum of the density on a bond between two like atoms of a non-metal or metalloid to those atoms.", "The values leave out spin–orbit coupling.", "The remaining notes are on the crystal's structure and ground state.", "The gap in r²SCAN is typically 20 to 30% too narrow, by our tests."], "values": {"mean_charges_e": {"Na": 0.88, "Sr": 1.61, "Te": 3.32, "O": -1.38}, "mean_basin_volumes_Å3": {"Na": 9.8, "Sr": 17.9, "Te": 8.8, "O": 18.5}}, "structure": {"cell": {"a": 6.154, "b": 10.409, "c": 5.864, "beta": 103.21}, "sites": [["Na", "4g", 0, 0.1337, 0], ["Sr", "4h", 0, 0.3379, 0.5], ["Te", "2c", 0, 0, 0.5], ["O", "4i", 0.2107, 0, 0.2978], ["O", "8j", 0.1732, 0.1363, 0.689]], "relaxed_in": "r²SCAN", "starting_structure": "a calculated one from the Alexandria database"}, "ground_state": {"method": "r²SCAN", "program": "our DFT code", "energy_above_hull_meV_per_atom": 93, "magnetic_order": "none"}, "notes_on_the_results": {"notes": ["The basins leave out 4% of the cell, where the density is under 0.001 electrons per bohr³."]}, "run_times": {"this_property": ["Our DFT code, r²SCAN single point with Bader charges (11 atoms, 252 k-points): 14 s on 4 vCPUs (AMD EPYC)."]}}